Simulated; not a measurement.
{"formula": "TaCoNiPt", "space_group": "Pmmm", "property": "Bader charges", "method": {"name": "r²SCAN, with Bader's analysis of the density", "program": "our DFT code", "known_error": "In our tests on over 100 crystals, our DFT code's and VASP's mean charges of an element differed by 0.01 e in the median, and by about 0.3 e at most, in perchlorates, where our DFT code's match a calculation with all the electrons."}, "notes": ["A Bader charge is not an oxidation state: in a salt it's usually smaller, and in an alloy it also counts how the atoms share the space.", "Our own script averages the atoms' charges, and gives any maximum of the density on a bond between two like atoms of a non-metal or metalloid to those atoms.", "Electrons between the atoms, as in an electride, count as an atom's unless the density has a maximum there.", "The values leave out spin–orbit coupling.", "The remaining notes are on the crystal's structure and ground state.", "r²SCAN puts the magnetic metals Cr, Fe and Co too low in energy beside many of their compounds, so one that has been made can seem unstable, most of all where that element is among its competing phases."], "caution": "The crystal's structure or ground state is in some doubt; see the notes after the results.", "values": {"mean_charges_e": {"Ta": 1.5, "Co": -0.14, "Ni": -0.2, "Pt": -1.16}, "mean_basin_volumes_Å3": {"Ta": 12.3, "Co": 11.3, "Ni": 11.3, "Pt": 17.9}}, "structure": {"cell": {"a": 3.639, "b": 3.742, "c": 3.877}, "sites": [["Ta", "1a", 0, 0, 0], ["Co", "1f", 0.5, 0.5, 0], ["Ni", "1d", 0.5, 0, 0.5], ["Pt", "1g", 0, 0.5, 0.5]], "relaxed_in": "r²SCAN", "starting_structure": "a calculated one from the Alexandria database"}, "ground_state": {"method": "r²SCAN", "program": "our DFT code", "energy_above_hull_meV_per_atom": 55, "magnetic_order": "antiferromagnetic"}, "notes_on_the_results": {"notes": ["The remaining notes are on the crystal's structure and ground state.", "DFT often gives a metal weak moments that the real one lacks, so this one's may not be real."]}, "run_times": {"this_property": ["Our DFT code, r²SCAN single point with Bader charges (8 atoms, 1,944 k-points, spin-polarised): 79 s on 16 vCPUs (AMD EPYC)."]}}